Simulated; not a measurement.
{"formula": "HfZr2Al", "space_group": "P4/mmm", "property": "Bader charges", "method": {"name": "r²SCAN, with Bader's analysis of the density", "program": "our DFT code", "known_error": "In our tests on over 100 crystals, our DFT code's and VASP's mean charges of an element differed by 0.01 e in the median, and by about 0.3 e at most, in perchlorates, where our DFT code's match a calculation with all the electrons."}, "notes": ["A Bader charge is not an oxidation state: in a salt it's usually smaller, and in an alloy it also counts how the atoms share the space.", "Our own script averages the atoms' charges, and gives any maximum of the density on a bond between two like atoms of a non-metal or metalloid to those atoms.", "Electrons between the atoms, as in an electride, count as an atom's unless the density has a maximum there.", "The values leave out spin–orbit coupling."], "values": {"mean_charges_e": {"Hf": 0.18, "Zr": 0.48, "Al": -1.15}, "mean_basin_volumes_Å3": {"Hf": 21.1, "Zr": 19.1, "Al": 23.4}}, "structure": {"cell": {"a": 4.359, "c": 4.357}, "sites": [["Hf", "1a", 0, 0, 0], ["Zr", "2e", 0, 0.5, 0.5], ["Al", "1c", 0.5, 0.5, 0]], "relaxed_in": "r²SCAN", "starting_structure": "a calculated one from the Alexandria database"}, "ground_state": {"method": "r²SCAN", "program": "our DFT code", "energy_above_hull_meV_per_atom": 23, "magnetic_order": "none"}, "run_times": {"this_property": ["Our DFT code, r²SCAN single point with Bader charges (4 atoms, 2,592 k-points): 20 s on 4 vCPUs (AMD EPYC)."]}}